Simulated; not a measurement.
{"formula": "KFePt3O8", "space_group": "Cm", "property": "magnetic ordering temperature, exchange couplings and magnons", "method": {"name": "r²SCAN linear response, with a classical Monte Carlo", "program": "The DFT code and UppASD 6.0.2"}, "notes": ["The spins are turned slightly, with all the electrons free to relax, and the energy is mapped on E = −Σ J e·e over pairs of unit vectors, so a positive J favours parallel spins.", "The Curie–Weiss temperature is much rougher than an ordering temperature, and can have the wrong sign where couplings compete.", "A coupling's neighbours are the number of such pairs that an atom of its first site has, on average.", "With the same couplings, quantum spins S would have mean-field and Curie–Weiss temperatures (S + 1)/S times as large as these classical ones.", "An element's sites are numbered as they come in the structure.", "The values leave out spin–orbit coupling.", "The remaining notes are on the crystal's structure and ground state.", "r²SCAN can choose the wrong magnetic order, or give one to a crystal that really has none."], "caution": "Some of these results are doubtful; see the notes after them.", "values": {"neel_temperature_K": null, "mean_field_temperature_K": 191, "curie_weiss_temperature_K": -211, "model_keeps_the_order": true, "magnon_bandwidth_meV": 19, "fastest_magnon_speed_km_per_s": 8.9, "mean_spins_with_what_they_induce_μB": {"Fe": 4.91}, "chief_couplings": [{"pair": "Fe–Fe", "distance_Å": 3.12, "neighbours": 2, "spins": "opposed", "J_meV": -25.9}, {"pair": "Fe–Fe", "distance_Å": 6.23, "neighbours": 2, "spins": "parallel", "J_meV": -1.4}, {"pair": "Fe–Fe", "distance_Å": 7.15, "neighbours": 4, "spins": "half opposed", "J_meV": -0.11}, {"pair": "Fe–Fe", "distance_Å": 7.41, "neighbours": 4, "spins": "half opposed", "J_meV": 0.06}]}, "structure": {"cell": {"a": 13.96, "b": 3.115, "c": 9.652, "beta": 131.58}, "sites": [["K", "2a", 0, 0, 0], ["Fe", "2a", 0.3343, 0, 0.184], ["Pt", "2a", 0.1342, 0, 0.4623], ["Pt", "2a", 0.6581, 0, 0.8142], ["Pt", "2a", 0.8513, 0, 0.5297], ["O", "2a", 0.0402, 0, 0.7406], ["O", "2a", 0.2815, 0, 0.919], ["O", "2a", 0.3498, 0, 0.3992], ["O", "2a", 0.3347, 0, 0.6513], ["O", "2a", 0.6565, 0, 0.3481], ["O", "2a", 0.6092, 0, 0.565], ["O", "2a", 0.7057, 0, 0.0596], ["O", "2a", 0.9475, 0, 0.2572]], "relaxed_in": "r²SCAN", "starting_structure": "a guess, made by putting other elements into another crystal's structure, and relaxing or resizing it with learned potentials"}, "ground_state": {"method": "r²SCAN", "program": "dft", "energy_above_hull_meV_per_atom": 0, "magnetic_order": "antiferromagnetic"}, "notes_on_the_results": {"notes": ["In this calculation it is an insulator. The moment on O3 (0.11 μB) counts as induced, and not as a spin. Induced moments are by Hirshfeld's partitioning.", "All of one atom's couplings add up to: Fe +49.3 meV. In such a sum each counts as positive where it favours this order. The model fades them out between 7 and 14 Å, and each sum is of the faded ones, though the chief couplings are given whole. In the model, parallel spins lie 52 meV per spin above this order, with the structure held.", "This order isn't quite stable in the model, but cooling it in UppASD finds nothing that is lower by a thousandth of its energy.", "In a classical Monte Carlo (UppASD) it orders at 9.7 K, against 191 K in mean field. Its couplings of over a twentieth of the strongest join the spins only into chains. The Monte Carlo's figure then rests on what little holds the order together, and on the shape of the sample that was simulated, so it isn't given as a value. Whether and where the real crystal orders would also depend on quantum fluctuations and on the anisotropy, which is left out.", "The magnons are from linear spin-wave theory without anisotropy. The long waves' speed in the slowest direction couldn't be settled.", "The response is on a k-mesh of 60 points, with a smearing of 0.05 eV.", "For Cr, Mn, Fe and Ni, r²SCAN's couplings are usually too strong (judging by Alaei et al., arXiv:2504.15764). Classical spins order too low, which partly hides that in the temperature.", "The remaining notes are on the crystal's structure and ground state.", "The crystal's relaxation moved far from the starting structure.", "Without a U, the gap in r²SCAN of a compound with moments on an open d shell can be several times too narrow."]}, "run_times": {"this_property": ["r²SCAN single point (26 atoms, 60 k-points, spin-polarised, light settings): 23 s on 16 vCPUs (Intel Xeon).", "r²SCAN single point with exchange couplings (26 atoms, 60 k-points, spin-polarised): 5.6 min on 16 vCPUs (Intel Xeon).", "UppASD, classical Heisenberg Monte Carlo temperature scan with the model's ground state and spin waves (2 spins and 66 couplings per cell, supercells of some thousands of spins): 2.3 min on 2 vCPUs (AMD EPYC).", "Together these used 1.7 vCPU-hours."]}}